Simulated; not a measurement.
{"formula": "La2GeNbN5", "space_group": "Cmc2_1", "property": "effective masses", "method": {"name": "r²SCAN without spin–orbit coupling or phonons, as the bare bands' conductivity masses, averaged over each edge's carriers at 300 K", "program": "The DFT code and BoltzTraP2 26.3.1", "known_error": "In our tests against HSE06 with spin–orbit coupling, r²SCAN's mean masses were 8% off for the electrons of 12 semiconductors and 13% off for the holes of nine, which were mostly too light."}, "notes": ["A carrier's mass is the harmonic mean over directions.", "The distance to the next band is the least at one k-point, among the states within 0.1 eV of the edge.", "Coordinates of k are in the reciprocal axes of the conventional cell."], "values": {"electron_mass_mₑ": 0.54, "electron_masses_by_direction_mₑ": {"along a": 0.31, "along c": 0.72, "along b": 1.1}, "electron_density_of_states_mass_mₑ": 0.59, "effective_density_of_conduction_states_at_300_K_per_cm3": 1.1e+19, "conduction_bottom_at": "zone-boundary point k = (0, 1, 0)", "distance_to_the_next_conduction_band_eV": 0.85, "hole_mass_mₑ": 1.5, "hole_masses_by_direction_mₑ": {"along b": 0.89, "along a": 1.9, "along c": 3.3}, "hole_density_of_states_mass_mₑ": 3.1, "effective_density_of_valence_states_at_300_K_per_cm3": 1.4e+20, "valence_top_at": "near k = (0.11, 0, 0)", "distance_to_the_next_valence_band_eV": 0.0}, "structure": {"cell": {"a": 3.26, "b": 14.767, "c": 10.364}, "sites": [["La", "4a", 0, 0.1123, 0], ["La", "4a", 0, 0.1254, 0.3846], ["Ge", "4a", 0, 0.4471, 0.2379], ["Nb", "4a", 0, 0.2185, 0.6714], ["N", "4a", 0, 0.0448, 0.6447], ["N", "4a", 0, 0.2873, 0.0415], ["N", "4a", 0, 0.3209, 0.303], ["N", "4a", 0, 0.3438, 0.6887], ["N", "4a", 0, 0.4992, 0.8976]], "relaxed_in": "r²SCAN", "starting_structure": "a calculated one from the Alexandria database"}, "ground_state": {"method": "r²SCAN", "program": "dft", "energy_above_hull_meV_per_atom": 67, "magnetic_order": "none"}, "notes_on_the_results": {"notes": ["The remaining notes are on the crystal's structure and ground state.", "At its size, the gap in r²SCAN is typically 20 to 40% too narrow, by our tests, and can be under half the real one."]}, "run_times": {"this_property": ["r²SCAN single point with band energies, 6 runs (18 atoms, 120 k-points): from 17 s (bands at 54 k-points) to 35 s (bands at 320 k-points) on 16 vCPUs (AMD EPYC), summing to 2.8 min.", "BoltzTraP2, band interpolation and Boltzmann transport (18 atoms, 6 bands, 618 irreducible k-points): 16 s on 4 vCPUs (AMD EPYC).", "Together these used 46 vCPU-minutes."]}}